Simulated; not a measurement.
{"formula": "BaMg2CoGa", "space_group": "P4/mmm", "property": "relaxed structure and formation energy", "method": {"name": "r²SCAN", "program": "dft", "known_error": "On magnetic metals in our tests, it missed measured formation enthalpies by 0.08 eV per atom and volumes by 2% on average. Its competing phases and elements may have used any of our builds. Put on one zero, their energies agreed within 0.13 meV per atom in nine of ten, but about one magnetic run in fifty ended in another state."}, "notes": ["A learned potential took the relaxation's first steps, and DFT finished it. No distortion of lower symmetry was looked for, except any that an order of spins or orbitals brings, so the crystal may be unstable against one.", "The hull is built from a list of measured and predicted phases of these elements, in the same method. Most of those were relaxed by a learned potential and then loosely by DFT, which in a few left the potential's cell as it was.", "In our tests the cohesive energies of 22 transition metals missed by 0.4 eV per atom on average, and a compound carries its elements' errors in proportion.", "The states at the Fermi level are averaged over about 0.1 eV.", "Our list of phases has no other structure of this formula, so none was compared.", "r²SCAN puts the magnetic metals Cr, Fe and Co too low in energy beside many of their compounds, so one that has been made can seem unstable, most of all where that element is among its competing phases. In our tests, the formation energies of CoSb, Co₂P, Zr₂Co, HfCo₂, FeGe, FeSi and Cr₃Si lay about 0.1 to 0.2 eV per atom above measured ones, but those of Pt's alloys with Cr or Fe (CrPt₃, FePt, FePt₃ and Fe₃Pt) lay about as far below."], "caution": "Some of these results are doubtful; see the notes after them.", "values": {"formation_energy_eV_per_atom": -0.092, "energy_above_hull_meV_per_atom": 140, "cohesive_energy_eV_per_atom": 2.7, "band_gap_eV": 0.0, "states_at_fermi_level_per_eV_per_atom": 0.3, "unenhanced_sommerfeld_coefficient_mJ_per_K2_per_mol_of_atoms": 0.71, "density_g_per_cm3": 4.4, "volume_Å3_per_atom": 23.73, "magnetic_order": "antiferromagnetic", "kind_of_order_is_decided_in_this_method": true, "net_moment_μB_per_formula_unit": 0.0, "dimensions_of_bonding": 3, "is_polar": false, "nearest_neighbours_Å": {"Co–Ga": 2.37, "Mg–Co": 2.5, "Ba–Mg": 3.45}, "neighbours": {"Ba": "8 Mg at 3.45 Å and 4 Ga at 3.54 Å [cuboctahedron]", "Mg": "2 Co at 2.50 Å (180° apart), 4 Ba at 3.45 Å and 4 Ga at 3.45 Å", "Co": "2 Ga at 2.37 Å and 4 Mg at 2.50 Å", "Ga": "2 Co at 2.37 Å (180° apart), 8 Mg at 3.45 Å and 4 Ba at 3.54 Å"}, "shortest_distances_of_other_pairs_Å": {"Mg–Mg": 3.54}, "lowest_mixture_of_other_formulas": [{"formula": "BaMgGa", "space_group": "P4/nmm", "share_of_atoms": 0.496, "formation_energy_eV_per_atom": -0.372, "structure_is_from": "OQMD"}, {"formula": "Co", "share_of_atoms": 0.2}, {"formula": "Ba2Mg17", "space_group": "R-3m", "share_of_atoms": 0.165, "formation_energy_eV_per_atom": -0.068, "structure_is_from": "the Materials Project"}, {"formula": "BaMg5Ga2", "space_group": "Immm", "share_of_atoms": 0.139, "formation_energy_eV_per_atom": -0.261, "structure_is_from": "OQMD"}], "energy_above_that_mixture_meV_per_atom": 140}, "structure": {"cell": {"a": 5.005, "c": 4.737}, "sites": [["Ba", "1a", 0, 0, 0], ["Mg", "2e", 0, 0.5, 0.5], ["Co", "1d", 0.5, 0.5, 0.5], ["Ga", "1c", 0.5, 0.5, 0]], "relaxed_in": "r²SCAN", "before_relaxation": {"source": "a calculated one from the Alexandria database", "space_group": "P4/mmm", "cell": {"a": 5.008, "c": 4.752}, "sites": [["Ba", "1a", 0, 0, 0], ["Mg", "2e", 0, 0.5, 0.5], ["Co", "1d", 0.5, 0.5, 0.5], ["Ga", "1c", 0.5, 0.5, 0]]}}, "notes_on_the_results": {"notes": ["The formation energy is relative to bcc Ba, hcp Mg, ferromagnetic fcc Co (lower in r²SCAN than its usual form) and α-Ga.", "Only some starts reach its moments, and DFT often gives such a metal moments that the real one lacks, so this one's may not be real."]}, "run_times": {"relaxation_and_ground_state": ["The learned potential PET-OMat, first guess at the structure, which DFT may not use (5 atoms): 13 s on 4 vCPUs (AMD EPYC).", "r²SCAN single point, 15 runs: from 6 s (5 atoms, 700 k-points) to 28 s (5 atoms, 700 k-points, spin-polarised) on 4 vCPUs (AMD EPYC), summing to 4.0 min.", "r²SCAN relaxation, 2 runs (5 atoms, 320 k-points, spin-polarised, 5 steps): 23 to 29 s each on 4 vCPUs (AMD EPYC).", "r²SCAN relaxation (10 atoms, 192 k-points, spin-polarised, 5 steps): 16 s on 16 vCPUs (AMD EPYC).", "r²SCAN single point with band energies, 4 runs (10 atoms, 7×7×7 k-mesh, spin-polarised): from 12 s (bands at 31 k-points) to 25 s (bands at 308 k-points) on 16 vCPUs (AMD EPYC), summing to 72 s.", "Together these used 44 vCPU-minutes."]}}